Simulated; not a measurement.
{"formula": "ZrFeP", "space_group": "Pnma", "property": "phonon-limited electrical resistivity", "method": {"name": "An attempt at harmonic phonons and their coupling to each spin's electrons by linear response in PBEsol, without spin–orbit coupling", "program": "dft", "known_error": "It leaves out magnons and disorder of the spins, and in our tests it gave 0.24 to 0.79 times the measured resistivities of seven magnets that are ordered at 300 K, and Fe's current a polarisation of 21%, against 77% measured in a film (arXiv:2412.20531)."}, "notes": ["It's in PBEsol since we don't run r²SCAN's linear response on magnets.", "The remaining notes are on the crystal's structure and ground state.", "r²SCAN puts the magnetic metals Cr, Fe and Co too low in energy beside many of their compounds, so one that has been made can seem unstable, most of all where that element is among its competing phases.", "r²SCAN can give a metal moments that are too large, or that the real one lacks, and can choose the wrong order."], "structure": {"cell": {"a": 6.412, "b": 3.598, "c": 7.571}, "sites": [["Zr", "4c", 0.0304, 0.25, 0.173], ["Fe", "4c", 0.1326, 0.25, 0.5625], ["P", "4c", 0.2699, 0.25, 0.8754]], "relaxed_in": "r²SCAN", "starting_structure": "a calculated one from the Materials Project"}, "values": {"resistivity_300K_microohm_cm": null}, "ground_state": {"method": "r²SCAN", "program": "dft", "energy_above_hull_meV_per_atom": 22, "magnetic_order": "antiferromagnetic"}, "notes_on_the_results": {"notes": ["No value is given. PBEsol loses its moments, so the response would be of another state than the ground state's. Either state may be the real one."]}, "run_times": {"this_property": ["PBEsol single point, 2 runs (12 atoms): 17 s (60 k-points, spin-polarised) and 33 s (540 k-points) on 4 vCPUs (Intel Xeon).", "PBEsol single point (12 atoms, 540 k-points, spin-polarised): 46 s on 16 vCPUs (Intel Xeon).", "PBEsol relaxation, 2 runs (12 atoms): 4 s (224 k-points, 4 steps) and 29 s (240 k-points, spin-polarised, 9 steps) on 16 vCPUs.", "Together these used 24 vCPU-minutes."]}}